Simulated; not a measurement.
{"formula": "Mg4RhPd2", "space_group": "Cmmm", "property": "optical response and colour of a metal", "method": {"name": "r²SCAN", "program": "dft", "known_error": "In our tests on 21 metals, its reflectance near 633 nm missed the measured one by 4 percentage points in the median, but by 19 to 28 in copper, TiN and AuAl₂, and in an earlier test by 38 in VN."}, "notes": ["The spectrum is that of independent particles, without local fields or spin–orbit coupling. The free electrons' damping isn't calculated, but taken as 0.1 eV. The transitions between bands are smeared by 0.1 eV, and their lifetimes, which would smooth peaks and dips, are left out.", "A reflectance is a flat surface's at normal incidence, and the colour is that of its mirror reflection in daylight. They and ε are means over polarisations. The film is free-standing and has that mean ε, and the sunlight is AM1.5G. The sphere is far smaller than the wavelength, and a value for a range is a mean over photon energy.", "The lowest plasmon is taken as the first energy at which ε₁ rises through zero with an ε₂ under 2, or under 5 if that zero is sharp."], "values": {"unscreened_plasma_energy_of_free_electrons_eV": 4.98, "least_unscreened_plasma_energy_over_polarisations_eV": 4.67, "polarisation_of_plasmon_and_onset": "along b", "lowest_plasmon_eV": null, "interband_onset_eV": null, "reflectance_percent": {"450 nm": 55, "550 nm": 63, "633 nm": 66, "650 nm": 67}, "permittivity_at_633_nm": {"ε1": -11, "ε2": 13}, "interband_ε2": {"0.5 eV": 48, "0.75 eV": 60, "1 eV": 44, "1.25 eV": 24, "1.5 eV": 17, "2 eV": 12, "3 eV": 7.6, "5 eV": 3.4}, "plasmonic_quality_−ε1/ε2_at_633_nm": 0.8, "colour_CIELAB": {"L*": 84, "a*": -1, "b*": 7, "C*": 7}, "sunlight_absorbed_by_an_opaque_piece_percent": 31, "daylight_through_a_10_nm_film_percent": 34, "width_of_hyperbolic_range_eV": 0.0, "absorption_of_a_small_sphere_in_water_um2_per_um3": {"400 to 700 nm": 26, "700 to 1350 nm": 4.7}, "mean_interband_ε2_from_800_to_2500_nm": 38}, "structure": {"cell": {"a": 6.202, "b": 8.839, "c": 4.445}, "sites": [["Mg", "4e", 0.25, 0.25, 0], ["Mg", "4h", 0.257, 0, 0.5], ["Rh", "2a", 0, 0, 0], ["Pd", "4j", 0, 0.2397, 0.5]], "relaxed_in": "r²SCAN", "starting_structure": "a calculated one from the Alexandria database"}, "ground_state": {"method": "r²SCAN", "program": "dft", "energy_above_hull_meV_per_atom": 72, "magnetic_order": "none"}, "notes_on_the_results": {"notes": ["The free electrons' plasma energy is 4.98 eV (4.7 along a, 5.4 along b and 4.9 along c). The plasmon is given for light polarised along b, where the crystal conducts best. That polarisation's ε₁ first rises through zero at 6.99 eV, but with an ε₂ of 2.2 that is too damped to count as a plasmon. With such a loss a zero counts only if its width is under a fifth of its energy, and this one's width is more than that energy. That polarisation has no plasmon up to 24 eV. By axis, the lowest plasmons are: 7.05 eV along a, none under 8 eV (a zero at 6.99 eV is too damped) along b and none under 8 eV (a zero at 0.64 eV is too damped) along c.", "Up to 8 eV, the mean ε₂ of the transitions between bands has a local peak of 61 at 0.8 eV. For light polarised along b, the ε₂ of the transitions between bands is already over 1 at 0.3 eV, the lowest energy that is looked at, so no onset is given.", "At 633 nm, by axis, ε is −8.6 + 11i along a, −8.3 + 14i along b and −15 + 15i along c. Depending on the polarisation, it reflects 64% along a, 62% along b and 73% along c, a contrast of 10 points by the unrounded values.", "The absorption of a small sphere of it in water has no strong, clear peak between 0.5 and 5 eV, but rises to 132 μm² per μm³ by 5 eV. The sphere's plasmon needs ε₁ near −3.5 and a small ε₂.", "From 6.73 eV to 7.21 eV, ε₁ is negative for one polarisation and positive for another, and that is the widest of several such stretches. But to count as hyperbolic it has to be larger in size than ε₂ in both, and no such range is 0.05 eV wide. Within that stretch it comes nearest at 6.84 eV, where ε is −0.26 + 2.0i along a, −0.02 + 2.3i along b and 0.09 + 2.5i along c."]}, "run_times": {"this_property": ["r²SCAN single point with independent-particle optics (7 atoms, 490 k-points, 245-point k-mesh for the optics, 100 bands, k·p interpolation between the k-points): 78 s on 4 vCPUs (AMD EPYC)."]}}